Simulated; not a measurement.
{"formula": "CaCrP2O7", "space_group": "P-1", "property": "electric field gradients and quadrupole couplings", "method": {"name": "r²SCAN+U (U = 1 eV on Cr)", "program": "dft", "known_error": "In our tests on 74 crystals, none a known magnet or with a U, 83 quadrupole couplings lay typically 10% from the measured ones, but small ones can be far off, and in four salts with nearly degenerate d orbitals Fe's Mössbauer splittings were mostly 1.6 to 3 times too large."}, "notes": ["The gradients are for atoms at rest. Vzz is the tensor's principal value of largest size. A coupling is the size of eQVzz/h, for the isotope's tabulated quadrupole moment Q (Stone, IAEA, INDC(NDS)-0833, 2021). A site's number counts its element's sites in the structure's order.", "The gradients are those of the magnetic state, whose order, uneven filling of the orbitals or slight distortion can give a site a gradient or an asymmetry that the structure's symmetry forbids. Where it makes a site's atoms differ, the largest is given. An NQR line leaves out the hyperfine field of that order, which would split it.", "The remaining notes are on the crystal's structure and ground state.", "In our tests on oxides, the gap in r²SCAN with a U missed measured ones by 0.5 eV on average, and was about as often too wide as too narrow.", "r²SCAN+U can choose the wrong magnetic order, or give one to a crystal that really has none."], "caution": "The crystal's structure or ground state is in some doubt; see the notes after the results.", "structure": {"cell": {"a": 6.398, "b": 6.45, "c": 7.052, "alpha": 67.43, "beta": 84.96, "gamma": 82.29}, "sites": [["Ca", "2i", 0.151, 0.226, 0.353], ["Cr", "2i", 0.333, 0.3988, 0.7388], ["P", "2i", 0.1611, 0.7359, 0.2377], ["P", "2i", 0.3638, 0.8656, 0.8227], ["O", "2i", 0.0136, 0.4004, 0.7714], ["O", "2i", 0.0908, 0.8848, 0.3562], ["O", "2i", 0.2211, 0.8999, 0.0118], ["O", "2i", 0.2524, 0.7138, 0.7544], ["O", "2i", 0.3516, 0.5625, 0.3227], ["O", "2i", 0.357, 0.109, 0.6641], ["O", "2i", 0.4169, 0.2329, 0.1031]], "relaxed_in": "r²SCAN+U (U = 1 eV on Cr)", "starting_structure": "a calculated one from the Materials Project"}, "values": {"sites": {"Ca": {"Vzz_1e21_V_per_m2": 2.96, "asymmetry": 0.14, "isotope": "43Ca", "quadrupole_coupling_size_MHz": 2.92, "highest_NQR_line_MHz": 0.624}, "Cr": {"Vzz_1e21_V_per_m2": -4.18, "asymmetry": 0.15, "isotope": "53Cr", "quadrupole_coupling_size_MHz": 15.2, "highest_NQR_line_MHz": 7.61}, "P1": {"Vzz_1e21_V_per_m2": 4.42, "asymmetry": 0.52}, "P2": {"Vzz_1e21_V_per_m2": 6.17, "asymmetry": 0.12}, "O1": {"Vzz_1e21_V_per_m2": 8.73, "asymmetry": 0.02, "Vzz_axis": "towards a neighbouring P", "isotope": "17O", "quadrupole_coupling_size_MHz": 5.4, "highest_NQR_line_MHz": 1.62}, "O2": {"Vzz_1e21_V_per_m2": 8.5, "asymmetry": 0.27, "Vzz_axis": "towards a neighbouring P", "isotope": "17O", "quadrupole_coupling_size_MHz": 5.26, "highest_NQR_line_MHz": 1.56}, "O3": {"Vzz_1e21_V_per_m2": 13.3, "asymmetry": 0.38, "Vzz_axis": "at 22° to its shortest bond (to P)", "isotope": "17O", "quadrupole_coupling_size_MHz": 8.25, "highest_NQR_line_MHz": 2.41}, "O4": {"Vzz_1e21_V_per_m2": 9.05, "asymmetry": 0.23, "Vzz_axis": "towards a neighbouring P", "isotope": "17O", "quadrupole_coupling_size_MHz": 5.6, "highest_NQR_line_MHz": 1.66}, "O5": {"Vzz_1e21_V_per_m2": 8.26, "asymmetry": 0.42, "Vzz_axis": "towards a neighbouring P", "isotope": "17O", "quadrupole_coupling_size_MHz": 5.11, "highest_NQR_line_MHz": 1.48}, "O6": {"Vzz_1e21_V_per_m2": 9.03, "asymmetry": 0.54, "Vzz_axis": "towards a neighbouring P", "isotope": "17O", "quadrupole_coupling_size_MHz": 5.59, "highest_NQR_line_MHz": 1.6}, "O7": {"Vzz_1e21_V_per_m2": 8.43, "asymmetry": 0.54, "Vzz_axis": "towards a neighbouring P", "isotope": "17O", "quadrupole_coupling_size_MHz": 5.22, "highest_NQR_line_MHz": 1.49}}}, "ground_state": {"method": "r²SCAN+U", "program": "dft", "energy_above_hull_meV_per_atom": 26, "magnetic_order": "ferromagnetic", "kind_of_order_is_decided_in_this_method": false}, "notes_on_the_results": {"notes": ["By Löwdin's projections, O3's p orbital along the axis of Vzz holds 1.48 electrons, and the two across it 1.81 each on average; O4's p orbital along the axis of Vzz holds 1.56 electrons, and the two across it 1.78 each on average; O6's p orbital along the axis of Vzz holds 1.56 electrons, and the two across it 1.78 each on average. These counts move charge from anions to cations, so they compare only between sites with like neighbours, and to about 0.03 electron. In our tests such counts followed large changes of a gradient, but not always those of about 10%.", "The remaining notes are on the crystal's structure and ground state.", "Another structure of this formula, a measured one (COD 1534853) in space group P-1 too but with its atoms arranged differently, lies 10 meV per atom below the crystal.", "The magnetic order is undecided, since the lowest states are too close to rank with confidence.", "The electrons with a U may settle in several states, and this is the lowest that a search found in this cell."]}, "run_times": {"this_property": ["r²SCAN+U single point with electric field gradients (22 atoms, 168 k-points, spin-polarised): 35 s on 16 vCPUs (AMD EPYC).", "r²SCAN+U single point (22 atoms, 168 k-points, spin-polarised): 55 s on 16 vCPUs (AMD EPYC).", "Together these used 24 vCPU-minutes."]}}